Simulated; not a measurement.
{"formula": "KGeIO6", "space_group": "P312", "property": "Bader charges", "method": {"name": "r²SCAN, with Bader's analysis of the density", "program": "our DFT code", "known_error": "In our tests on over 100 crystals, our DFT code's and VASP's mean charges of an element differed by 0.01 e in the median, and by about 0.3 e at most, in perchlorates, where our DFT code's match a calculation with all the electrons."}, "notes": ["A Bader charge is not an oxidation state: in a salt it's usually smaller, and in an alloy it also counts how the atoms share the space.", "Our own script averages the atoms' charges, and gives any maximum of the density on a bond between two like atoms of a non-metal or metalloid to those atoms.", "The values leave out spin–orbit coupling.", "The remaining notes are on the crystal's structure and ground state.", "The gap in r²SCAN is typically 20 to 30% too narrow, by our tests."], "structure": {"cell": {"a": 5.028, "c": 6.05}, "sites": [["K", "1a", 0, 0, 0], ["Ge", "1d", "1/3", "2/3", 0.5], ["I", "1f", "2/3", "1/3", 0.5], ["O", "6l", 0.3822, 0.002, 0.6764]], "relaxed_in": "r²SCAN", "starting_structure": "a calculated one, made by putting other elements into a structure from the Materials Project or the Crystallography Open Database and relaxing it with the learned potential PET-OMat"}, "values": {"mean_charges_e": {"K": 0.9, "Ge": 2.53, "I": 3.6, "O": -1.17}, "mean_basin_volumes_Å3": {"K": 20.6, "Ge": 6.2, "I": 8.6, "O": 15.3}}, "ground_state": {"method": "r²SCAN", "program": "our DFT code", "energy_above_hull_meV_per_atom": 6, "magnetic_order": "none"}, "notes_on_the_results": {"notes": ["The basins leave out 4% of the cell, where the density is under 0.001 electrons per bohr³."]}, "run_times": {"this_property": ["Our DFT code, r²SCAN single point with Bader charges (9 atoms, 294 k-points): 21 s on 4 vCPUs (Intel Xeon)."]}}